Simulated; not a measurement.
{"formula": "Ti6Al2N", "space_group": "I4/mmm", "property": "relaxed structure and formation energy", "method": {"name": "r²SCAN", "program": "dft", "known_error": "On alloys and other crystals with few anions or none in our tests, it missed measured formation enthalpies by 0.05 eV per atom and volumes by 1.5% on average. Its competing phases and elements may have used one too. Put on one zero, their energies agreed within 0.13 meV per atom in nine of ten, but about one magnetic run in fifty ended in another state."}, "notes": ["A learned potential took the relaxation's first steps, and DFT finished it. No distortion of lower symmetry was looked for, except any that an order of spins or orbitals brings, so the crystal may be unstable against one.", "The hull is built from a list of measured and predicted phases of these elements, in the same method. Most of those were relaxed by a learned potential and then loosely by DFT, which in a few left the potential's cell as it was.", "In our tests the cohesive energies of 22 transition metals missed by 0.4 eV per atom on average, and a compound carries its elements' errors in proportion.", "The states at the Fermi level are averaged over about 0.1 eV.", "A label such as Ti1 counts that element's sites, in the structure's order.", "The formation energy is relative to ω-Ti (lower in r²SCAN than its usual form), fcc Al and N₂ molecules."], "caution": "Some of these results are doubtful; see the notes after them.", "values": {"formation_energy_eV_per_atom": -0.691, "energy_above_hull_meV_per_atom": 45, "cohesive_energy_eV_per_atom": 5.14, "band_gap_eV": 0.0, "states_at_fermi_level_per_eV_per_atom": 0.87, "unenhanced_sommerfeld_coefficient_mJ_per_K2_per_mol_of_atoms": 2.05, "density_g_per_cm3": 4.34, "volume_Å3_per_atom": 15.09, "magnetic_order": "ferromagnetic", "kind_of_order_is_decided_in_this_method": false, "net_moment_μB_per_formula_unit": 0.75, "dimensions_of_bonding": 3, "is_polar": false, "nearest_neighbours_Å": {"Ti–N": 2.08, "Ti–Al": 2.87}, "neighbours": {"Ti1": "1 N at 2.10 Å, 8 Ti (4 at 2.78 and 4 at 2.96 Å) and 4 Al at 2.92 Å", "Ti2": "1 N at 2.08 Å, 8 Ti at 2.78 to 2.96 Å and 4 Al at 2.87 Å", "Al": "12 Ti (8 at 2.87 and 4 at 2.92 Å) [cuboctahedron]", "N": "6 Ti (4 at 2.08 and 2 at 2.10 Å) [NTi₆ octahedron]"}, "shortest_distances_of_other_pairs_Å": {"Al–Al": 3.97}, "lowest_mixture_of_other_formulas": [{"formula": "Ti3AlN", "space_group": "Cmcm", "share_of_atoms": 0.556, "formation_energy_eV_per_atom": -1.087, "structure_is_by_analogy": true}, {"formula": "Ti3Al", "space_group": "P6_3/mmc", "share_of_atoms": 0.444, "formation_energy_eV_per_atom": -0.296, "structure_is_from": "the Materials Project"}], "energy_above_that_mixture_meV_per_atom": 45}, "structure": {"cell": {"a": 5.845, "c": 7.949}, "sites": [["Ti", "4e", 0, 0, 0.2642], ["Ti", "8h", 0.2516, 0.2516, 0], ["Al", "4d", 0, 0.5, 0.25], ["N", "2a", 0, 0, 0]], "relaxed_in": "r²SCAN", "before_relaxation": {"source": "a calculated one from the Alexandria database", "space_group": "I4/mmm", "cell": {"a": 5.829, "c": 8.081}, "sites": [["Ti", "4e", 0, 0, 0.26], ["Ti", "8h", 0.2536, 0.2536, 0], ["Al", "4d", 0, 0.5, 0.25], ["N", "2a", 0, 0, 0]]}}, "notes_on_the_results": {"notes": ["Another structure of this formula, one built by analogy with a form of Ti₆Sn₂N, in space group P-3m1, lies 36 meV per atom below the crystal. That structure has a formation energy of −0.727 eV per atom and 15.1 Å³ per atom, and is listed with 9 atoms in its primitive cell. On its own mesh of k-points, that structure's gap is zero in r²SCAN (a full calculation may find another magnetic order).", "The magnetic order is undecided, since the lowest states are too close to rank with confidence. DFT often gives a metal weak moments that the real one lacks, so this one's may not be real."]}, "run_times": {"relaxation_and_ground_state": ["The learned potential PET-MAD, first guess at the structure, which DFT may not use (9 atoms): 12 s on 4 vCPUs (AMD EPYC).", "r²SCAN single point, 11 runs: from 3 s (9 atoms, 6×6×6 k-mesh, light settings) to 42 s (9 atoms, 6×6×6 k-mesh, spin-polarised, light settings) on 4 vCPUs, summing to 3.4 min.", "r²SCAN relaxation (9 atoms, 7×7×7 k-mesh, spin-polarised, 7 steps): 55 s on 4 vCPUs (Intel Xeon Platinum 8175M).", "r²SCAN single point with band energies (9 atoms, 9×9×9 k-mesh, bands at 150 k-points, spin-polarised): 41 s on 4 vCPUs (Intel Xeon 6975P-C).", "Together these used 21 vCPU-minutes."]}}